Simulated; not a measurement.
{"formula": "CsRbB2Br8", "space_group": "P-3", "property": "Bader charges", "method": {"name": "r²SCAN+rVV10, with Bader's analysis of the density", "program": "our DFT code", "known_error": "In our tests on over 100 crystals, our DFT code's and VASP's mean charges of an element differed by 0.01 e in the median, and by about 0.3 e at most, in perchlorates, where our DFT code's match a calculation with all the electrons."}, "notes": ["A Bader charge is not an oxidation state: in a salt it's usually smaller, and in an alloy it also counts how the atoms share the space.", "Our own script averages the atoms' charges, and gives any maximum of the density on a bond between two like atoms of a non-metal or metalloid to those atoms.", "The remaining notes are on the crystal's structure and ground state.", "The gap of a halide in r²SCAN+rVV10 is typically 25 to 35% too narrow, by our tests."], "values": {"mean_charges_e": {"Cs": 0.87, "Rb": 0.86, "B": 1.52, "Br": -0.6}, "mean_basin_volumes_Å3": {"Cs": 39.8, "Rb": 30.3, "B": 4.4, "Br": 38.0}}, "structure": {"cell": {"a": 6.61, "c": 10.296}, "sites": [["Cs", "1a", 0, 0, 0], ["Rb", "1b", 0, 0, 0.5], ["B", "2d", "1/3", "2/3", 0.2233], ["Br", "2d", "1/3", "2/3", 0.0275], ["Br", "6g", 0.02, 0.408, 0.2877]], "relaxed_in": "r²SCAN+rVV10", "starting_structure": "a calculated one from the Alexandria database"}, "ground_state": {"method": "r²SCAN+rVV10", "program": "our DFT code", "energy_above_hull_meV_per_atom": 14, "magnetic_order": "none"}, "run_times": {"this_property": ["Our DFT code, r²SCAN+rVV10 single point with Bader charges (12 atoms, 150 k-points): 10 s on 16 vCPUs (Intel Xeon)."]}}